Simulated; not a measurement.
{"property": "segregation of a dopant, solute or vacancy to a planar fault", "host": "Ag", "host_structure": "fcc", "fault": "coherent twin boundary on (1 1 1)", "guest": "Cu on a site of Ag", "series": ["Guests on sites of Ag at the coherent twin boundary on (1 1 1) in fcc Ag"], "definition": "A segregation energy is that of the cell with the guest at a site, less that with it at the reference, 7.1 Å from the fault's middle. A negative one means that the fault binds the guest.", "method": "r²SCAN in VASP 6.6.1, with plane waves and PAW, in a fixed periodic cell of 168 sites, in which the faults lie 17 Å apart and the guest 10.1 Å from its images. The learned potential PET-MAD, which knows no charge, relaxed 12 starts, with the guest or its neighbours pushed off each site. r²SCAN relaxed every atom, from each ideal site, with no shake to break a start's symmetry. It took the PAW files Ag and Cu, and our own optimiser moved the atoms. Any Bader charges are critic2's, on VASP's grid, and any moments are within the PAW spheres. The plane waves had a cutoff of 370 eV, with Gaussian smearing of 0.2 eV, and energies are taken to zero width. It was relaxed on 4×4×1 k-points, and its energy is on 6×6×2. Each final structure was run with and without spin, on the coarser mesh, and the lower state kept. PBEsol and RPBE repeated the main sites as single points on r²SCAN's structures, at 370 and 370 eV. The structures were scaled by 0.987 for PBEsol and 1.026 for RPBE, which brings the pure host to that functional's own volume. There is no spin–orbit coupling, and no vibration or temperature. Neighbours are listed out to 3.54 Å, or to 1.22 times the nearest one's distance if that is more. The clean fault's and the perfect crystal's values are from smaller cells, with their own meshes and cutoffs.", "known_errors": "No segregation energy has been checked directly. The changes that they imply in an intrinsic fault's energy missed their check against four measured alloys of Cu and Ag, with 5 to 10% of solute: all fell, as measured, but the median error was 75% (8 mJ/m²), and the three of Cu fell too far. Wider or longer cells, or denser k-meshes, moved the energies of ten substitutional solutes in nonmagnetic elemental metals by 0.005 eV (5%) on average, and at most by 0.02. Larger cells weren't tried in compounds. A search with three times the starts and no symmetry changed one of 13 cases drawn at random, none of them an interstitial, by over 0.01 eV. That was Ni in TiN, by 0.06, which can leave its site in several directions. A metal's expansion is an estimate, corrected by the finer mesh's stress and a guessed stiffness, and can differ by 0.05 Å from its relaxed structure's. Any checks and tests that are quoted were made in another program, our DFT code, on like cells. On six nonmagnetic solutes in metals, the two programs' segregation energies differed on average by 0.005 eV (6%) in r²SCAN, and 0.006 (9%) in PBEsol and RPBE.", "segregation_energy_on_the_site_nearest_the_fault's_middle_eV": {"r2SCAN": 0.002, "PBEsol": 0.004, "RPBE": 0.002}, "agreement": "Every method is within 0.01 of zero.", "sites": [{"height_ang": 0.0, "segregation_energy_eV": {"r2SCAN": 0.002, "PBEsol": 0.004, "RPBE": 0.002}, "r2SCAN": {"without_the_guest": {"stacking": "hexagonal", "neighbours_ang": "6 Ag at 2.904, 6 Ag at 2.909"}, "neighbours_ang": "6 Ag at 2.856, 6 Ag at 2.861", "move_off_the_site_ang": 0.0, "bader_charge_e": 0.1, "segregation_on_the_coarser_mesh_eV": 0.003}}, {"height_ang": -2.38, "segregation_energy_eV": {"r2SCAN": 0.003, "PBEsol": 0.004, "RPBE": 0.002}, "r2SCAN": {"without_the_guest": {"stacking": "cubic", "neighbours_ang": "9 Ag at 2.904, 3 Ag at 2.909"}, "neighbours_ang": "6 Ag at 2.855, 6 Ag at 2.861", "move_off_the_site_ang": 0.0, "bader_charge_e": 0.1, "segregation_on_the_coarser_mesh_eV": 0.003}}, {"height_ang": -4.75, "segregation_energy_eV": {"r2SCAN": -0.001}, "r2SCAN": {"without_the_guest": {"stacking": "cubic", "neighbours_ang": "12 Ag at 2.905"}, "neighbours_ang": "6 Ag at 2.853, 6 Ag at 2.861", "move_off_the_site_ang": 0.0, "bader_charge_e": 0.1, "segregation_on_the_coarser_mesh_eV": 0.0}}, {"height_ang": -7.12, "role": "the reference", "stands_at_eV": 0.0, "r2SCAN": {"without_the_guest": {"stacking": "cubic", "neighbours_ang": "12 Ag at 2.905"}, "neighbours_ang": "6 Ag at 2.857, 6 Ag at 2.863", "move_off_the_site_ang": 0.0, "bader_charge_e": 0.1}}], "clean_fault_r2SCAN": {"energy_mJ_per_m2": 9.3, "expansion_along_the_normal_ang": 0.01, "volume_for_each_site_ang3": 17.33}, "perfect_crystal_r2SCAN": {"space_group": "Fm-3m (225)", "unstrained_cell_to_which_the_indices_refer": {"a_ang": 4.106, "b_ang": 4.106, "c_ang": 4.106, "alpha": 90.0, "beta": 90.0, "gamma": 90.0}, "bulk_modulus_at_fixed_shape_and_sites_GPa": 103}, "structures_r2SCAN": {"about": "The atoms are those nearest the guest, in Å from it, with z along the fault's normal.", "cell_ang": [[8.711, -5.029, 0.0], [0.0, 10.058, 0.0], [0.0, 0.0, 33.229]], "at_a_height_of_0.0_ang": ["Cu 0.000 0.000 0.000", "Ag 1.429 0.825 -2.331", "Ag 1.429 0.825 2.331", "Ag 0.000 -1.650 -2.331", "Ag 0.000 -1.650 2.331", "Ag -1.429 0.825 -2.331", "Ag -1.429 0.825 2.331", "Ag 1.426 2.480 0.000", "Ag 2.861 -0.005 0.000", "Ag -1.435 -2.475 0.000", "Ag 1.435 -2.475 0.000", "Ag -2.861 -0.005 0.000", "Ag -1.426 2.480 0.000", "Ag -2.909 -1.680 -2.372", "Ag -2.909 -1.680 2.372", "Ag 2.909 -1.680 -2.372", "Ag 2.909 -1.680 2.372", "Ag 0.000 3.360 -2.372", "Ag 0.000 3.360 2.372", "Ag -1.450 -0.837 -4.730", "Ag -1.450 -0.837 4.730", "Ag 1.450 -0.837 -4.730", "Ag 1.450 -0.837 4.730", "Ag 0.000 1.675 -4.730", "Ag 0.000 1.675 4.730", "Ag 2.895 3.349 -2.367", "Ag 2.895 3.349 2.367", "Ag 4.348 0.833 -2.367", "Ag 4.348 0.833 2.367", "Ag -1.452 -4.182 -2.367"], "at_the_reference": ["Cu 0.000 0.000 0.000", "Ag 1.430 0.825 -2.331", "Ag -1.430 -0.825 2.332", "Ag 1.430 -0.825 2.332", "Ag 0.000 -1.651 -2.331", "Ag 0.000 1.651 2.332", "Ag -1.430 0.825 -2.331", "Ag 1.432 2.480 0.000", "Ag 2.863 0.000 0.000", "Ag -1.432 -2.480 0.000", "Ag 1.432 -2.480 0.000", "Ag -2.863 0.000 0.000", "Ag -1.432 2.480 0.000", "Ag 2.908 1.679 2.369", "Ag -2.908 -1.679 -2.369", "Ag 0.000 -3.358 2.369", "Ag 2.908 -1.679 -2.369", "Ag -2.908 1.679 2.369", "Ag 0.000 3.358 -2.369", "Ag 1.450 0.837 4.729", "Ag -1.450 -0.837 -4.728", "Ag 0.000 -1.675 4.729", "Ag 1.450 -0.837 -4.728", "Ag -1.450 0.837 4.729", "Ag 0.000 1.675 -4.728", "Ag -4.348 -0.834 2.364", "Ag 2.896 3.349 -2.363", "Ag -2.896 -3.349 2.364", "Ag 4.348 0.834 -2.363", "Ag -1.452 -4.183 -2.363"]}, "run_times": ["r²SCAN relaxation of the perfect crystal, in VASP (1 atoms): 360 s on 16 vCPUs (AMD EPYC).", "r²SCAN relaxation of a fault, with single points of it and of the perfect crystal, in VASP (14 atoms): 1,988 s on 32 vCPUs (AMD EPYC).", "a search of a guest's sites and forms on the learned potential PET-MAD (168 atoms): 51 s on 16 vCPUs (Intel Xeon).", "r²SCAN runs of the wide cell without a guest, in VASP, 2 runs (168 atoms): 4,161 to 20,328 s each on 32 vCPUs (AMD EPYC, Intel Xeon).", "r²SCAN relaxation and single point of a guest at one site, in VASP, 4 runs (168 atoms): 8,619 to 15,060 s each on 32 vCPUs (AMD EPYC).", "PBEsol search for the perfect crystal's volume, in VASP (1 atoms): 79 s on 16 vCPUs (AMD EPYC).", "PBEsol single points on r²SCAN's structures, in VASP, 3 runs (168 atoms): 6,877 to 10,440 s each on 32 vCPUs (AMD EPYC, Intel Xeon).", "RPBE search for the perfect crystal's volume, in VASP (1 atoms): 108 s on 16 vCPUs (AMD EPYC).", "RPBE single points on r²SCAN's structures, in VASP, 3 runs (168 atoms): 5,786 to 8,683 s each on 32 vCPUs (AMD EPYC)."]}